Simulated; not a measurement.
{"formula": "Ba2Pt4SnBi3", "space_group": "P-4m2", "property": "electric field gradients and quadrupole couplings", "method": {"name": "r²SCAN+rVV10", "program": "dft", "known_error": "These runs use's own PAW data, which differ from the ground state's."}, "notes": ["Spin–orbit coupling is left out, which can move the gradients at and beside Pt, Sn and Bi. In our tests it moved some heavy elements' by next to nothing, and Bi's in Bi₂Se₃ by over half."], "caution": "Some of these results are doubtful; see the notes after them.", "values": {"sites": {"Ba": {"Vzz_1e21_V_per_m2": 1.2, "asymmetry": 0.72, "isotope": "137Ba", "quadrupole_coupling_size_MHz": 6.83, "highest_NQR_line_MHz": 3.7}, "Pt1": {"Vzz_1e21_V_per_m2": 2.85, "asymmetry": 0.0}, "Pt2": {"Vzz_1e21_V_per_m2": 2.46, "asymmetry": 0.0}, "Pt3": {"Vzz_1e21_V_per_m2": -4.37, "asymmetry": 0.28}, "Sn": {"Vzz_1e21_V_per_m2": -10.9, "asymmetry": 0.0}, "Bi1": {"Vzz_1e21_V_per_m2": -32.8, "asymmetry": 0.0, "Vzz_axis": "along c", "isotope": "209Bi", "quadrupole_coupling_size_MHz": 334, "highest_NQR_line_MHz": 55.7}, "Bi2": {"Vzz_1e21_V_per_m2": 6.94, "asymmetry": 0.54, "Vzz_axis": "along c (towards a neighbouring Pt)", "isotope": "209Bi", "quadrupole_coupling_size_MHz": 70.8, "highest_NQR_line_MHz": 11.5}}}, "structure": {"cell": {"a": 4.879, "c": 10.719}, "sites": [["Ba", "2g", 0, 0.5, 0.2438], ["Pt", "1a", 0, 0, 0], ["Pt", "1b", 0.5, 0.5, 0], ["Pt", "2g", 0, 0.5, 0.6172], ["Sn", "1c", 0.5, 0.5, 0.5], ["Bi", "1d", 0, 0, 0.5], ["Bi", "2g", 0, 0.5, 0.8761]], "relaxed_in": "r²SCAN+rVV10", "starting_structure": "a calculated one from the Alexandria database"}, "ground_state": {"method": "r²SCAN+rVV10", "program": "dft", "energy_above_hull_meV_per_atom": 34, "magnetic_order": "none"}, "notes_on_the_results": {"notes": ["The gradients are for atoms at rest. Vzz is the tensor's principal value of largest size. A coupling is the size of eQVzz/h, for the isotope's tabulated quadrupole moment Q (Stone, IAEA, INDC(NDS)-0833, 2021, and for Bi arXiv:2503.19488). A site's number counts its element's sites in the structure's order.", "At Bi2, a coarser mesh of k-points changes the gradient by 6%.", "By Löwdin's projections in the DFT code, Bi1's p orbital along the axis of Vzz holds 1.18 electrons, and the two across it 1.01 each on average; Bi2's p orbital along the axis of Vzz holds 1.08 electrons, and the two across it 1.11 each on average. These counts move charge from anions to cations, so they compare only between sites with like neighbours, and to about 0.03 electron. In our tests an imbalance of under 0.2 electron followed the gradient poorly.", "The gradient at Pt1, Pt2 and Pt3 is what is left of large parts that cancel.", "At Ba, Pt1, Pt2, Pt3 and Sn, a coarser mesh of k-points may change the gradient by up to a quarter, or by 0.04 × 10²¹ V/m² where it is small.", "We haven't compared a gradient at Pt1, Pt2 and Pt3 with measurement, so the known error doesn't cover it."]}, "run_times": {"this_property": ["r²SCAN+rVV10 single point with electric field gradients (10 atoms, 1,568 k-points): 2.4 min on 4 vCPUs (Intel Xeon).", "r²SCAN+rVV10 single point with electric field gradients on a coarser k-mesh as a check (10 atoms, 726 k-points): 1.9 min on 4 vCPUs (Intel Xeon).", "r²SCAN+rVV10 single point (10 atoms, 384 k-points): 67 s on 4 vCPUs (AMD EPYC).", "Together these used 22 vCPU-minutes."]}}